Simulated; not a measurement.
{"guest": "Sc", "face": "tetragonal MoSi₂(110)", "about": "Sc in place of Si, from the face inwards. That bears on whether it gathers at the face of a growing film of MoSi2, or is buried in it. The face was cut from the crystal with a = 3.22, c = 7.87 Å, with Mo and Si outermost.", "method": "Plane-wave PAW DFT in VASP 6.6.1, with its usual datasets at 450 eV. rev-vdW-DF2 made the structures, from the proposals of the learned potential PET-MAD. RPBE, BEEF-vdW and r²SCAN+rVV10 are single points on those, with all lengths scaled to each one's own lattice. The face is an ideal one, in a small cell with no other defect, and energies are electronic unless they say otherwise. The slab is Mo18Si36, 11.4 Å thick with its lowest 18 atoms held, in a cell of 0.54 nm² by 24.9 Å. Its k-mesh is 3×3 for structures and 5×5 for energies, which are extrapolated from a Gaussian smearing of 0.2 eV, and have a dipole correction. The slab's runs have no spin, and each state was tested for a magnet from one start in rev-vdW-DF2. Against rev-vdW-DF2's, lengths are +0.5% in RPBE, +0.0% in BEEF-vdW, -0.5% in r²SCAN+rVV10. The guest is counted from solid Sc, and the atom that it replaces from solid Si, which needn't be in equilibrium with this compound.", "search": "One Si atom was replaced in each of 3 of its planes. At each site, PET-MAD relaxed 32 starts up to 1.5 Å off the site, and DFT the lowest one or two that stayed within 2.4 Å of it and left the other atoms on theirs. Any structure in which whole planes of the film had slid was set aside, even if lower, since these values are for the unfaulted film. The guest may be lower between the atoms, on top of the face, or where a neighbour has filled the site, none of which is sought here, and nor is any barrier.", "known_errors": ["Our check against measurements, mostly quoted ones, had only lone atoms in pure metals, with no halogen and only two on a lattice site. It added the interstitials' zero-point energies. For the deepest H's energy against the enthalpy of solution in the bulk, in 14 cases (H), rev-vdW-DF2 was off by a mean 0.11 eV (24% of their mean size), and by 21% in the changes between them, which met our mark. The first figure is 42% in RPBE, 52% in BEEF-vdW and 23% in r²SCAN+rVV10. For the face's state against the deepest, beside the enthalpy of segregation, in 15 cases (C, S, Si and H), rev-vdW-DF2 was off by a mean 0.29 eV (23% of their mean size), and by 56% in the changes between them, which missed our mark. The first figure is 25% in RPBE, 25% in BEEF-vdW and 30% in r²SCAN+rVV10. Those on a lattice site were off by 0.70 eV (50%) and 0.75 eV (79%), against measurements that we had marked beforehand as weak.", "In random samples, the differences between a case's states and tops moved by a mean 0.01 eV (1% of their mean size) and at most 0.10 eV, in 174 cases, with two more k-points each way in rev-vdW-DF2. Lone atoms' formation energies then moved by a mean 0.01 eV (1% of their mean size) and at most 0.14 eV, in 171 cases. The Bader charges' grid wasn't tested.", "Our DFT code, a second code with its own datasets, differed on the energies between states and tops by a mean 0.02 eV (1% of their mean size) and at most 0.14 eV, in 122 cases, and in r²SCAN+rVV10 by a mean 0.02 eV (1% of their mean size) and at most 0.15 eV, in 122 cases. It didn't repeat the formation energies.", "On lattice sites, a larger slab moved those differences in rev-vdW-DF2 by a mean 0.11 eV (13% of their mean size) and at most 0.53 eV, in 18 cases, and the formation energies by a mean 0.09 eV (5% of their mean size) and at most 0.59 eV, in 20 cases.", "Between the atoms, a larger slab moved those differences in rev-vdW-DF2 by a mean 0.08 eV (4% of their mean size) and at most 0.37 eV, in 9 cases, and the formation energies by a mean 0.05 eV (4% of their mean size) and at most 0.20 eV, in 9 cases.", "With three times the starts, on the same potential, 1 of 119 states and 1 of 15 tops were new or over 0.05 eV lower."], "sites": [{"site_under_the_outermost_atoms_Å": 0.0, "the_guest_lies": "in the site", "formation_energy_eV": {"rev-vdW-DF2": -0.46, "RPBE": -0.32, "BEEF-vdW": -0.41, "r²SCAN+rVV10": -0.36, "range": "0.14 eV, 36% of their mean size", "signs": "agree"}, "energy_over_that_at_4.5_Å_eV": {"rev-vdW-DF2": -1.52, "RPBE": -1.57, "BEEF-vdW": -1.59, "r²SCAN+rVV10": -1.59, "range": "0.07 eV, 4% of their mean size", "signs": "agree"}, "in_rev-vdW-DF2": {"move_off_the_site_Å": 0.66, "height_over_the_clean_face's_outermost_atoms_Å": 0.66, "nearest_neighbours_Å": {"Si": [2.66, 2.69, 2.69, 3.1], "Mo": [2.79, 2.83, 2.83]}, "bader_charge_e": 1.3, "largest_move_of_a_film_atom_Å": 0.1, "it_and_its_neighbours_Å": "Sc 0.00 0.00 0.66; Si 1.29 -2.24 0.03; Si 1.29 2.26 -0.02; Si -2.61 0.02 -0.02; Mo -1.34 2.33 -0.11; Mo 2.73 -0.01 -0.09; Mo -1.36 -2.37 -0.09; Si -0.63 1.09 -2.17"}}, {"site_under_the_outermost_atoms_Å": 2.3, "the_guest_lies": "in the site", "formation_energy_eV": {"rev-vdW-DF2": 0.98, "RPBE": 1.19, "BEEF-vdW": 1.09, "r²SCAN+rVV10": 1.17, "range": "0.21 eV, 19% of their mean size", "signs": "agree"}, "energy_over_that_at_4.5_Å_eV": {"rev-vdW-DF2": -0.08, "RPBE": -0.06, "BEEF-vdW": -0.09, "r²SCAN+rVV10": -0.06, "range": "0.03 eV, of values near zero", "signs": "agree"}, "in_rev-vdW-DF2": {"move_off_the_site_Å": 0.1, "height_over_the_clean_face's_outermost_atoms_Å": -2.2, "nearest_neighbours_Å": {"Si": [2.66, 2.68, 2.68, 2.72, 2.76, 3.1, 3.1, 3.22, 3.22], "Mo": [2.66, 2.7, 2.73, 2.73, 2.79]}, "bader_charge_e": 1.27, "largest_move_of_a_film_atom_Å": 0.23, "it_and_its_neighbours_Å": "Sc 0.00 0.00 -2.20; Si 1.33 -2.30 -2.22; Mo -1.33 2.31 -2.24; Si 1.38 2.29 -2.24; Si -2.68 -0.04 -2.24; Mo 0.73 -1.27 0.07; Si -0.65 1.12 -4.58; Mo 2.72 -0.08 -2.30; Mo -1.30 -2.39 -2.30; Si -0.68 1.17 0.21; Mo 0.71 -1.22 -4.60; Si 1.97 1.00 -0.01; Si -1.85 -1.20 -0.01; Si 1.98 1.05 -4.51; Si -1.90 -1.19 -4.51"}}, {"site_under_the_outermost_atoms_Å": 4.5, "the_guest_lies": "in the site", "formation_energy_eV": {"rev-vdW-DF2": 1.06, "RPBE": 1.25, "BEEF-vdW": 1.18, "r²SCAN+rVV10": 1.23, "range": "0.19 eV, 16% of their mean size", "signs": "agree"}, "in_rev-vdW-DF2": {"move_off_the_site_Å": 0.09, "height_over_the_clean_face's_outermost_atoms_Å": -4.49, "nearest_neighbours_Å": {"Si": [2.66, 2.67, 2.67, 2.68, 2.7, 3.17, 3.17, 3.21, 3.21], "Mo": [2.68, 2.72, 2.73, 2.73, 2.78]}, "bader_charge_e": 1.28, "largest_move_of_a_film_atom_Å": 0.15, "it_and_its_neighbours_Å": "Sc 0.00 0.00 -4.49; Si 1.33 -2.31 -4.52; Si 1.36 2.29 -4.53; Si -2.67 -0.03 -4.53; Mo -1.34 2.32 -4.54; Si -0.65 1.13 -2.14; Si -0.66 1.14 -6.85; Mo 0.71 -1.24 -2.18; Mo 2.73 -0.06 -4.53; Mo -1.32 -2.39 -4.53; Mo 0.70 -1.22 -6.88; Si 1.99 1.04 -2.25; Si -1.90 -1.20 -2.25; Si 1.98 1.06 -6.78; Si -1.90 -1.18 -6.78"}}], "run_times": ["rev-vdW-DF2 single points on a crystal at several volumes in VASP, 3 runs (2 to 3 atoms): 395 to 444 s each on 16 vCPUs (AMD EPYC).", "RPBE single points on a crystal at several volumes in VASP, 3 runs (2 to 3 atoms): 23 to 72 s each on 16 vCPUs (AMD EPYC).", "BEEF-vdW single points on a crystal at several volumes in VASP, 3 runs (2 to 3 atoms): 395 to 589 s each on 16 vCPUs (AMD EPYC).", "r²SCAN+rVV10 single points on a crystal at several volumes in VASP, 3 runs (2 to 3 atoms): 231 to 568 s each on 16 vCPUs (AMD EPYC).", "a search with the learned potential PET-MAD, 4 runs (54 atoms): 42 to 50 s each on 16 vCPUs (AMD EPYC).", "rev-vdW-DF2 relaxation of a slab in VASP, with the learned potential PET-MAD choosing the steps, 5 runs (54 atoms): 353 to 676 s each on 16 vCPUs (AMD EPYC, Intel Xeon).", "rev-vdW-DF2 single point on a slab in VASP, with Bader's charges by critic2, 4 runs (54 atoms): 416 to 624 s each on 16 vCPUs (AMD EPYC).", "RPBE, BEEF-vdW and r²SCAN+rVV10 single points on a slab in VASP, 4 runs (54 atoms): 2,159 to 3,123 s each on 16 vCPUs (AMD EPYC, Intel Xeon).", "rev-vdW-DF2 test for spin in VASP, 4 runs (54 atoms): 1,372 to 5,376 s each on 16 vCPUs (AMD EPYC, Intel Xeon)."]}